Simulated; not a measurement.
{"formula": "BaHf4S8", "space_group": "R-3m", "property": "plasma frequency and Fermi velocity", "method": {"name": "r²SCAN+rVV10", "program": "The DFT code and BoltzTraP2 26.3.1", "known_error": "In our tests on 28 metals, its plasma frequencies missed the measured ones by 13% in the median and were mostly too high, most of all in the magnets Fe and FeSn, at 1.7 and 2.6 times the measured."}, "notes": ["BoltzTraP2 interpolated the bands from 198 irreducible k-points. The sums over the Fermi surface are at 300 K, without spin–orbit coupling. The plasma frequency is Drude's, unscreened. All electrons are taken to have one mean free path λ, which isn't calculated. Correlations that make electrons heavier are left out."], "structure": {"cell": {"a": 7.202, "c": 22.577}, "sites": [["Ba", "3a", 0, 0, 0], ["Hf", "3b", 0, 0, 0.5], ["Hf", "9d", 0.5, 0, 0.5], ["S", "6c", 0, 0, 0.2316], ["S", "18h", 0.1649, 0.8351, 0.566]], "relaxed_in": "r²SCAN+rVV10", "starting_structure": "a calculated one from the Alexandria database"}, "values": {"plasma_frequency_eV": 2.88, "rms_fermi_velocity_1e5_m_per_s": 5.08, "resistivity_times_mean_free_path_1e-16_ohm_m2": 30.8, "lowest_plasma_frequency_eV": 0.76, "highest_plasma_frequency_eV": 3.49, "resistivity_times_mean_free_path_along_best_axis_1e-16_ohm_m2": 21.1, "resistivity_times_mean_free_path_along_worst_axis_1e-16_ohm_m2": 373}, "ground_state": {"method": "r²SCAN+rVV10", "program": "dft", "energy_above_hull_meV_per_atom": 12, "magnetic_order": "none"}, "notes_on_the_results": {"notes": ["The plasma frequency is 3.49 eV in the ab plane and 0.76 along c, with a root mean square of 2.88. On their own k-mesh, these sums have 0.32 states per eV and atom at the Fermi level.", "The resistivity times λ is 21.1 × 10⁻¹⁶ Ω m² in the ab plane and 373 along c, with a harmonic mean of 30.8."]}, "run_times": {"this_property": ["r²SCAN+rVV10 single point with band energies, 5 runs (13 atoms, 196 k-points): from 9 s (bands at 32 k-points) to 33 s (bands at 320 k-points) on 16 vCPUs, summing to 1.8 min.", "BoltzTraP2, band interpolation and Boltzmann transport, 3 runs (13 atoms, 3 bands): from 2 s (32 irreducible k-points) to 3 s (198 irreducible k-points) on 4 vCPUs (AMD EPYC), summing to 8 s.", "Together these used 29 vCPU-minutes."]}}